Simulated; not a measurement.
{"series": "dissociative adsorption, as the face changes (reaction: PH₃(g) → PH₂* + H*; crystal: InAs; cover of the other sites: none)", "what_changes": "the face", "about": "These values are gathered from the members' own records, and the series may have further members that aren't given here. A pair of members is compared in the methods that have both. The methods disagree on it if two put it in opposite orders, each by more than any stated margin, and it's otherwise too close to tell if one is within that margin. Signs are counted likewise. A percentage is null where the mean size is within the margin. Agreement between methods doesn't show that they're right.", "quantities": [{"quantity": "the barrier from the lowest earlier minimum on the surface to the saddle, in eV", "methods_and_checks": ["Plane-wave PAW DFT on slabs in the DFT code, with no zero-point terms. A learned potential proposed the structures, r²SCAN+rVV10 converged them, and any other method is a single point on those. This sort of step missed our check against measurements. Against 3 measured activation energies of hydrides' and HCl's sticking on Si(001) and Ge(001), with zero-point terms added and the lowest of our mechanisms for each, r²SCAN+rVV10 was off by 0.33 eV on average (98% of their mean size), and too low in each. On the same structures the error was 0.26 eV (77%) in HSE06-D3(BJ), 0.21 eV (62%) in rev-vdW-DF2, 0.19 eV (57%) in RPBE. An apparent activation energy of sticking is only a rough measure of the saddle's energy from the gas. RPBE has no dispersion term, so can put a state that dispersion binds, as it does a large adsorbed molecule, far too high. The methods' agreement is therefore also counted without it."], "members": [{"member": "(001)-β2(2×4), at the two atoms of one dimer (bare As and bare As)", "note": "Its own record lists a doubt. ", "r²SCAN+rVV10": 1.47, "HSE06-D3(BJ)": 1.55, "rev-vdW-DF2": 1.39, "RPBE": 1.38}, {"member": "(110), at two bonded surface atoms (bare In and bare As)", "r²SCAN+rVV10": 1.38, "HSE06-D3(BJ)": 1.44, "rev-vdW-DF2": 1.36, "RPBE": 1.36, "ωB97M-V": 1.69}, {"member": "(111)B-2×2, at two atoms of one trimer (bare As and bare As)", "note": "Its own record lists a doubt. ", "r²SCAN+rVV10": 2.23, "HSE06-D3(BJ)": 2.35, "rev-vdW-DF2": 2.07, "RPBE": 1.89}], "agreement": {"margin": 0.03, "all methods but RPBE": {"on_each_member's_sign": {"agree": 3, "disagree": 0}, "on_each_pair's_order": {"agree": 2, "disagree": 0, "too_close_to_tell": 1}}, "all methods": {"on_each_member's_sign": {"agree": 3, "disagree": 0}, "on_each_pair's_order": {"agree": 2, "disagree": 0, "too_close_to_tell": 1}}, "HSE06-D3(BJ) against r²SCAN+rVV10": {"on_each_member's_sign": {"agree": 3, "disagree": 0}, "on_each_pair's_order": {"agree": 3, "disagree": 0}, "mean_difference": 0.0867, "mean_absolute_difference_as_percent_of_the_mean_size": 5.1, "mean_absolute_difference_in_changes_between_members_as_percent_of_their_mean_size": 7.1}, "rev-vdW-DF2 against r²SCAN+rVV10": {"on_each_member's_sign": {"agree": 3, "disagree": 0}, "on_each_pair's_order": {"agree": 2, "disagree": 0, "too_close_to_tell": 1}, "mean_difference": -0.0867, "mean_absolute_difference_as_percent_of_the_mean_size": 5.1, "mean_absolute_difference_in_changes_between_members_as_percent_of_their_mean_size": 16.5}, "RPBE against r²SCAN+rVV10": {"on_each_member's_sign": {"agree": 3, "disagree": 0}, "on_each_pair's_order": {"agree": 2, "disagree": 0, "too_close_to_tell": 1}, "mean_difference": -0.15, "mean_absolute_difference_as_percent_of_the_mean_size": 8.9, "mean_absolute_difference_in_changes_between_members_as_percent_of_their_mean_size": 37.6}}}, {"quantity": "the largest rise on the whole way from the reactants to the products, any desorption included, in eV", "methods_and_checks": ["Plane-wave PAW DFT on slabs in the DFT code, with no zero-point terms. A learned potential proposed the structures, r²SCAN+rVV10 converged them, and any other method is a single point on those. This sort of step missed our check against measurements. Against 3 measured activation energies of hydrides' and HCl's sticking on Si(001) and Ge(001), with zero-point terms added and the lowest of our mechanisms for each, r²SCAN+rVV10 was off by 0.33 eV on average (98% of their mean size), and too low in each. On the same structures the error was 0.26 eV (77%) in HSE06-D3(BJ), 0.21 eV (62%) in rev-vdW-DF2, 0.19 eV (57%) in RPBE. An apparent activation energy of sticking is only a rough measure of the saddle's energy from the gas. RPBE has no dispersion term, so can put a state that dispersion binds, as it does a large adsorbed molecule, far too high. The methods' agreement is therefore also counted without it."], "members": [{"member": "(001)-β2(2×4), at the two atoms of one dimer (bare As and bare As)", "note": "Its own record lists a doubt. ", "r²SCAN+rVV10": 1.47, "HSE06-D3(BJ)": 1.55, "rev-vdW-DF2": 1.39, "RPBE": 1.38}, {"member": "(110), at two bonded surface atoms (bare In and bare As)", "r²SCAN+rVV10": 1.38, "HSE06-D3(BJ)": 1.44, "rev-vdW-DF2": 1.36, "RPBE": 1.36, "ωB97M-V": 1.69}, {"member": "(111)B-2×2, at two atoms of one trimer (bare As and bare As)", "note": "Its own record lists a doubt. ", "r²SCAN+rVV10": 2.23, "HSE06-D3(BJ)": 2.35, "rev-vdW-DF2": 2.07, "RPBE": 2.06}], "agreement": {"margin": 0.03, "all methods but RPBE": {"on_each_member's_sign": {"agree": 3, "disagree": 0}, "on_each_pair's_order": {"agree": 2, "disagree": 0, "too_close_to_tell": 1}}, "all methods": {"on_each_member's_sign": {"agree": 3, "disagree": 0}, "on_each_pair's_order": {"agree": 2, "disagree": 0, "too_close_to_tell": 1}}, "HSE06-D3(BJ) against r²SCAN+rVV10": {"on_each_member's_sign": {"agree": 3, "disagree": 0}, "on_each_pair's_order": {"agree": 3, "disagree": 0}, "mean_difference": 0.0867, "mean_absolute_difference_as_percent_of_the_mean_size": 5.1, "mean_absolute_difference_in_changes_between_members_as_percent_of_their_mean_size": 7.1}, "rev-vdW-DF2 against r²SCAN+rVV10": {"on_each_member's_sign": {"agree": 3, "disagree": 0}, "on_each_pair's_order": {"agree": 2, "disagree": 0, "too_close_to_tell": 1}, "mean_difference": -0.0867, "mean_absolute_difference_as_percent_of_the_mean_size": 5.1, "mean_absolute_difference_in_changes_between_members_as_percent_of_their_mean_size": 16.5}, "RPBE against r²SCAN+rVV10": {"on_each_member's_sign": {"agree": 3, "disagree": 0}, "on_each_pair's_order": {"agree": 2, "disagree": 0, "too_close_to_tell": 1}, "mean_difference": -0.0933, "mean_absolute_difference_as_percent_of_the_mean_size": 5.5, "mean_absolute_difference_in_changes_between_members_as_percent_of_their_mean_size": 17.6}}}, {"quantity": "the saddle's energy from the gas, in eV", "methods_and_checks": ["Plane-wave PAW DFT on slabs in the DFT code, with no zero-point terms. A learned potential proposed the structures, r²SCAN+rVV10 converged them, and any other method is a single point on those. This sort of step missed our check against measurements. Against 3 measured activation energies of hydrides' and HCl's sticking on Si(001) and Ge(001), with zero-point terms added and the lowest of our mechanisms for each, r²SCAN+rVV10 was off by 0.33 eV on average (98% of their mean size), and too low in each. On the same structures the error was 0.26 eV (77%) in HSE06-D3(BJ), 0.21 eV (62%) in rev-vdW-DF2, 0.19 eV (57%) in RPBE. An apparent activation energy of sticking is only a rough measure of the saddle's energy from the gas. RPBE has no dispersion term, so can put a state that dispersion binds, as it does a large adsorbed molecule, far too high. The methods' agreement is therefore also counted without it."], "members": [{"member": "(001)-β2(2×4), at the two atoms of one dimer (bare As and bare As)", "note": "Its own record lists a doubt. ", "r²SCAN+rVV10": 0.81, "HSE06-D3(BJ)": 0.78, "rev-vdW-DF2": 0.89, "RPBE": 1.28}, {"member": "(110), at two bonded surface atoms (bare In and bare As)", "r²SCAN+rVV10": 0.68, "HSE06-D3(BJ)": 0.62, "rev-vdW-DF2": 0.79, "RPBE": 1.21, "ωB97M-V": 1.0}, {"member": "(111)B-2×2, at two atoms of one trimer (bare As and bare As)", "note": "Its own record lists a doubt. ", "r²SCAN+rVV10": 1.9, "HSE06-D3(BJ)": 1.89, "rev-vdW-DF2": 1.78, "RPBE": 2.06}], "agreement": {"margin": 0.03, "all methods but RPBE": {"on_each_member's_sign": {"agree": 3, "disagree": 0}, "on_each_pair's_order": {"agree": 3, "disagree": 0}}, "all methods": {"on_each_member's_sign": {"agree": 3, "disagree": 0}, "on_each_pair's_order": {"agree": 3, "disagree": 0}}, "HSE06-D3(BJ) against r²SCAN+rVV10": {"on_each_member's_sign": {"agree": 3, "disagree": 0}, "on_each_pair's_order": {"agree": 3, "disagree": 0}, "mean_difference": -0.0333, "mean_absolute_difference_as_percent_of_the_mean_size": 2.9, "mean_absolute_difference_in_changes_between_members_as_percent_of_their_mean_size": 4.1}, "rev-vdW-DF2 against r²SCAN+rVV10": {"on_each_member's_sign": {"agree": 3, "disagree": 0}, "on_each_pair's_order": {"agree": 3, "disagree": 0}, "mean_difference": 0.0233, "mean_absolute_difference_as_percent_of_the_mean_size": 9.1, "mean_absolute_difference_in_changes_between_members_as_percent_of_their_mean_size": 18.9}, "RPBE against r²SCAN+rVV10": {"on_each_member's_sign": {"agree": 3, "disagree": 0}, "on_each_pair's_order": {"agree": 3, "disagree": 0}, "mean_difference": 0.387, "mean_absolute_difference_as_percent_of_the_mean_size": 34.2, "mean_absolute_difference_in_changes_between_members_as_percent_of_their_mean_size": 30.3}}}, {"quantity": "the adsorption energy, in eV", "methods_and_checks": ["Plane-wave PAW DFT on slabs in the DFT code, with no zero-point terms. A learned potential proposed the structures, r²SCAN+rVV10 converged them, and any other method is a single point on those. This sort of step missed our check against measurements. Against 3 measured activation energies of hydrides' and HCl's sticking on Si(001) and Ge(001), with zero-point terms added and the lowest of our mechanisms for each, r²SCAN+rVV10 was off by 0.33 eV on average (98% of their mean size), and too low in each. On the same structures the error was 0.26 eV (77%) in HSE06-D3(BJ), 0.21 eV (62%) in rev-vdW-DF2, 0.19 eV (57%) in RPBE. An apparent activation energy of sticking is only a rough measure of the saddle's energy from the gas. RPBE has no dispersion term, so can put a state that dispersion binds, as it does a large adsorbed molecule, far too high. The methods' agreement is therefore also counted without it."], "members": [{"member": "(001)-β2(2×4), at the two atoms of one dimer (bare As and bare As)", "note": "Its own record lists a doubt. ", "r²SCAN+rVV10": -0.65, "HSE06-D3(BJ)": -0.77, "rev-vdW-DF2": -0.5, "RPBE": -0.09}, {"member": "(110), at two bonded surface atoms (bare In and bare As)", "r²SCAN+rVV10": -0.7, "HSE06-D3(BJ)": -0.82, "rev-vdW-DF2": -0.57, "RPBE": -0.15, "ωB97M-V": -0.69}, {"member": "(111)B-2×2, at two atoms of one trimer (bare As and bare As)", "note": "Its own record lists a doubt. ", "r²SCAN+rVV10": -0.33, "HSE06-D3(BJ)": -0.46, "rev-vdW-DF2": -0.29, "RPBE": 0.17}], "agreement": {"margin": 0.03, "all methods but RPBE": {"on_each_member's_sign": {"agree": 3, "disagree": 0}, "on_each_pair's_order": {"agree": 3, "disagree": 0}}, "all methods": {"on_each_member's_sign": {"agree": 2, "disagree": 1}, "on_each_pair's_order": {"agree": 3, "disagree": 0}}, "HSE06-D3(BJ) against r²SCAN+rVV10": {"on_each_member's_sign": {"agree": 3, "disagree": 0}, "on_each_pair's_order": {"agree": 3, "disagree": 0}, "mean_difference": -0.123, "mean_absolute_difference_as_percent_of_the_mean_size": 22.0, "mean_absolute_difference_in_changes_between_members_as_percent_of_their_mean_size": 2.7}, "rev-vdW-DF2 against r²SCAN+rVV10": {"on_each_member's_sign": {"agree": 3, "disagree": 0}, "on_each_pair's_order": {"agree": 3, "disagree": 0}, "mean_difference": 0.107, "mean_absolute_difference_as_percent_of_the_mean_size": 19.0, "mean_absolute_difference_in_changes_between_members_as_percent_of_their_mean_size": 29.7}, "RPBE against r²SCAN+rVV10": {"on_each_member's_sign": {"agree": 2, "disagree": 1}, "on_each_pair's_order": {"agree": 3, "disagree": 0}, "mean_difference": 0.537, "mean_absolute_difference_as_percent_of_the_mean_size": 95.8, "mean_absolute_difference_in_changes_between_members_as_percent_of_their_mean_size": 16.2}}}, {"quantity": "the reaction energy, in eV", "methods_and_checks": ["Plane-wave PAW DFT on slabs in the DFT code, with no zero-point terms. A learned potential proposed the structures, r²SCAN+rVV10 converged them, and any other method is a single point on those. This sort of step missed our check against measurements. Against 3 measured activation energies of hydrides' and HCl's sticking on Si(001) and Ge(001), with zero-point terms added and the lowest of our mechanisms for each, r²SCAN+rVV10 was off by 0.33 eV on average (98% of their mean size), and too low in each. On the same structures the error was 0.26 eV (77%) in HSE06-D3(BJ), 0.21 eV (62%) in rev-vdW-DF2, 0.19 eV (57%) in RPBE. An apparent activation energy of sticking is only a rough measure of the saddle's energy from the gas. RPBE has no dispersion term, so can put a state that dispersion binds, as it does a large adsorbed molecule, far too high. The methods' agreement is therefore also counted without it."], "members": [{"member": "(001)-β2(2×4), at the two atoms of one dimer (bare As and bare As)", "note": "Its own record lists a doubt. ", "r²SCAN+rVV10": -0.55, "HSE06-D3(BJ)": -0.73, "rev-vdW-DF2": -0.38, "RPBE": 0.1}, {"member": "(110), at two bonded surface atoms (bare In and bare As)", "r²SCAN+rVV10": -0.47, "HSE06-D3(BJ)": -0.61, "rev-vdW-DF2": -0.34, "RPBE": 0.05, "ωB97M-V": -0.49}, {"member": "(111)B-2×2, at two atoms of one trimer (bare As and bare As)", "note": "Its own record lists a doubt. ", "r²SCAN+rVV10": -0.16, "HSE06-D3(BJ)": -0.34, "rev-vdW-DF2": -0.09, "RPBE": 0.37}], "agreement": {"margin": 0.03, "all methods but RPBE": {"on_each_member's_sign": {"agree": 3, "disagree": 0}, "on_each_pair's_order": {"agree": 3, "disagree": 0}}, "all methods": {"on_each_member's_sign": {"agree": 0, "disagree": 3}, "on_each_pair's_order": {"agree": 2, "disagree": 1}}, "HSE06-D3(BJ) against r²SCAN+rVV10": {"on_each_member's_sign": {"agree": 3, "disagree": 0}, "on_each_pair's_order": {"agree": 3, "disagree": 0}, "mean_difference": -0.167, "mean_absolute_difference_as_percent_of_the_mean_size": 42.4, "mean_absolute_difference_in_changes_between_members_as_percent_of_their_mean_size": 10.3}, "rev-vdW-DF2 against r²SCAN+rVV10": {"on_each_member's_sign": {"agree": 3, "disagree": 0}, "on_each_pair's_order": {"agree": 3, "disagree": 0}, "mean_difference": 0.123, "mean_absolute_difference_as_percent_of_the_mean_size": 31.4, "mean_absolute_difference_in_changes_between_members_as_percent_of_their_mean_size": 25.6}, "RPBE against r²SCAN+rVV10": {"on_each_member's_sign": {"agree": 0, "disagree": 3}, "on_each_pair's_order": {"agree": 2, "disagree": 1}, "mean_difference": 0.567, "mean_absolute_difference_as_percent_of_the_mean_size": 144.1, "mean_absolute_difference_in_changes_between_members_as_percent_of_their_mean_size": 33.3}}}]}